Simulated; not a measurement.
{"reaction": "MoO(OtBu)4 → MoO(OH)(OtBu)3 + Me2C=CH2", "what": "Loss of an alkene from OtBu in tetrakis(tert-butoxo)oxomolybdenum, in the gas", "ligands": {"OtBu": "tert-butoxo", "OH": "hydroxo"}, "about": "Each species is calculated as one uncharged molecule in vacuum, in its lowest form found, whatever its form in a real solid, liquid or vapour. Molecules are chosen to fill series, and some have never been made.", "method": {"program": "The DFT code, in Gaussian basis sets, with all electrons and scalar relativity (X2C).", "structures": "Shapes, conformers and spins were searched with the learned potential OrbMol-v2. The lowest few of each spin were then relaxed in PBE0-D3(BJ), which also gave the harmonic vibrations. That used x2c-TZVPPall on C and H, and the energies' basis on other atoms.", "energies": "Single points on those structures, each with a search for lower electronic states, in x2c-TZVPPall (quadruple zeta from K on) with added diffuse functions, and with no counterpoise correction. Open shells are unrestricted, and so is a singlet where that lowers it. Each species has the spin that is lowest in ωB97M-V, which is the main method. ωB97M(2) is a double hybrid.", "thermal_terms": "An ideal gas at 1 bar, of rigid rotors with PBE0-D3(BJ)'s unscaled harmonic vibrations. The entropy of modes under about 100 cm⁻¹ is damped by Grimme's formula. Only one conformer counts, so entropies and free energies of floppy molecules are rough. All the methods share these terms, and the spin–orbit shift.", "charges_and_bond_orders": "Intrinsic charges and spin populations come from the DFT code's own form of intrinsic atomic orbitals, and bond orders are Wiberg–Mayer indices in similar orbitals.", "spin_orbit_coupling": "Its shift is that of self-consistent two-component PBE0, in a triple-zeta basis with spin–orbit core potentials on heavy atoms. A light degenerate radical has its first-order lowering instead, and a free F, Cl or Br atom has its hydride's shift plus that lowering (an atom's from the DFT code's built-in PBE atom)."}, "check_against_measurements": "This kind of step is unchecked, as the check had no such case. On 16 measured enthalpies of reductive elimination (of H2, CH4, SiH4 or a halogen, mostly from groups 13 and 14), ωB97M-V is off by a mean of 11 kJ/mol (3.7%), and passes the marks that were set beforehand.", "check_of_the_search": "Of 139 random reactions that were searched again, with 2.5 times the effort and other random starts, 0 of 263 species and 2 of 32 saddles came out over 4 kJ/mol lower. The largest fall in a barrier was 41 kJ/mol (13%). The reaction enthalpies moved by a mean of 0.1 kJ/mol (0.04%). That leaves out 1 whose repeat hadn't ended.", "products_less_reactants": {"enthalpy_at_298_K_kJ_per_mol": {"ωB97M-V": 60.0, "PBE0-D3(BJ)": 59.9, "r²SCAN-D4": 56.3, "ωB97M(2)": 64.2}, "agreement": "The 4 values agree on its sign. They span 8 kJ/mol, or 13% of ωB97M-V's.", "its_parts_kJ_per_mol": {"ωB97M-V electronic energy": 67.4, "spin–orbit shift": 0.0, "PBE0-D3(BJ) zero-point energy": -8.2, "heating to 298 K": 0.9}, "PBE0-D3(BJ)_entropy_at_298_K_J_per_mol_K": 197, "ωB97M-V_Gibbs_energy_at_1_bar_kJ_per_mol": {"298 K": 1, "500 K": -40, "700 K": -81}, "D3(BJ)_dispersion's_part_of_PBE0's_value_kJ_per_mol": 29.7}, "barrier": {"path": "One step, in the reactant's spin, in which a hydrogen moves from the alkyl group's second carbon to the ligand's donor atom, whose bond to that group breaks. No other mechanism was searched, and one may be faster.", "search": "It's the lowest found in 56 tries with the learned potential OrbMol-v2, refined in PBE0-D3(BJ). Only the potential's own saddle, which lies close by, was followed downhill to both sides.", "check_against_measurements": "This kind of step is unchecked, as the check had no such case. A check on 9 measured activation energies (of β-hydride elimination from alkyls of B, Al and Ga, and of the decay of SiH4, Si2H6 and GeH4) missed its marks, as only 5 gave a saddle in PBE0. With ωB97M-V added for such saddles, 9 of the same cases give one, and ωB97M-V is off by a mean of 10 kJ/mol (6.3%), and most on Si2H6, whose saddle lies under its products. Its changes between like molecules are 83% off, and too few are clear for a verdict.", "from_the_separate_reactants_to_the_saddle_without_tunnelling": {"enthalpy_at_298_K_kJ_per_mol": {"ωB97M-V": 184.2, "PBE0-D3(BJ)": 177.6, "r²SCAN-D4": 165.1, "ωB97M(2)": 186.9}, "agreement": "The 4 values agree on its sign. They span 22 kJ/mol, or 12% of ωB97M-V's.", "its_parts_kJ_per_mol": {"ωB97M-V electronic energy": 203.2, "spin–orbit shift": 0.0, "PBE0-D3(BJ) zero-point energy": -19.5, "heating to 298 K": 0.5}, "PBE0-D3(BJ)_entropy_at_298_K_J_per_mol_K": 15, "ωB97M-V_Gibbs_energy_at_1_bar_kJ_per_mol": {"298 K": 180, "500 K": 178, "700 K": 176}, "D3(BJ)_dispersion's_part_of_PBE0's_value_kJ_per_mol": 0.4}, "saddle_in_PBE0-D3(BJ)": {"imaginary_wavenumber_cm⁻¹": 418, "breaking": [{"bond": "C–H", "length_Å": 1.168, "order": 0.65}, {"bond": "O–C", "length_Å": 2.891, "order": 0.03}], "forming": [{"bond": "O–H", "length_Å": 1.66, "order": 0.12}], "moving_hydrogen's_intrinsic_charge_e": 0.3, "centre's_intrinsic_charge_e": 1.86, "atoms_Å": "Mo 0.000 0.000 0.000; O -1.461 -0.897 -0.026; C 1.840 -3.301 0.698; C 0.657 -3.714 0.034; C -0.638 -3.623 0.653; C 0.730 -4.107 -1.383; O 1.251 -0.983 -0.703; H 1.803 -3.252 1.779; H 1.758 -2.207 0.297; H 2.770 -3.669 0.270; H -1.375 -4.285 0.199; H -0.994 -2.578 0.383; H -0.622 -3.673 1.738; H 0.800 -5.203 -1.400; H -0.175 -3.830 -1.923; H 1.613 -3.703 -1.873; C -0.860 -0.786 -3.240; C -0.268 0.601 -3.018; C -1.107 1.641 -3.749; C 1.177 0.647 -3.500; O -0.292 0.947 -1.648; H -1.862 -0.843 -2.812; H -0.235 -1.540 -2.761; H -0.919 -1.009 -4.308; H -1.107 1.457 -4.826; H -2.138 1.612 -3.393; H -0.710 2.641 -3.569; H 1.583 1.652 -3.368; H 1.242 0.382 -4.558; H 1.784 -0.050 -2.922; C -1.182 0.000 3.285; C 0.293 -0.344 3.111; C 0.616 -1.610 3.898; C 1.180 0.794 3.601; O 0.591 -0.601 1.759; H -1.808 -0.802 2.890; H -1.424 0.916 2.746; H -1.425 0.143 4.341; H 1.663 -1.886 3.753; H 0.448 -1.459 4.966; H -0.017 -2.439 3.572; H 1.005 1.682 2.999; H 2.230 0.513 3.505; H 0.974 1.026 4.649; C -0.391 3.806 1.859; C -0.474 3.066 0.528; C 0.419 3.754 -0.495; C -1.922 3.019 0.057; O 0.008 1.753 0.761; H -0.750 4.831 1.747; H 0.641 3.839 2.212; H -1.000 3.308 2.615; H 0.390 3.214 -1.439; H 0.091 4.783 -0.658; H 1.449 3.772 -0.134; H -1.994 2.487 -0.890; H -2.315 4.029 -0.072; H -2.539 2.503 0.796"}}, "rates": {"method": "Transition-state theory for this one path, with no tunnelling or recrossing. It's capped where the step or its reverse would outrun the collisions of hard spheres 5 Å across. It's the forward rate alone, in the high-pressure limit, so a small molecule at a reactor's pressure can be far slower, and a surface far faster. The rates aren't checked against measurements, and an error of 10 kJ/mol changes one 8-fold at 300 °C. The methods share their entropies, whose error can be tenfold too, and isn't in the spread.", "200 °C": {"log10_of_the_rate_per_s": {"ωB97M-V": -6.7, "PBE0-D3(BJ)": -5.9, "r²SCAN-D4": -4.6, "ωB97M(2)": -7.0}, "spread_across_methods_in_powers_of_ten": 2.4, "in_ωB97M-V": {"set_by": "the saddle", "ΔH_kJ_per_mol": 184, "log10_of_the_prefactor_of_exp(−ΔH/RT)_per_s": 13.7}}, "300 °C": {"log10_of_the_rate_per_s": {"ωB97M-V": -3.1, "PBE0-D3(BJ)": -2.5, "r²SCAN-D4": -1.3, "ωB97M(2)": -3.3}, "spread_across_methods_in_powers_of_ten": 2.0, "in_ωB97M-V": {"set_by": "the saddle", "ΔH_kJ_per_mol": 184, "log10_of_the_prefactor_of_exp(−ΔH/RT)_per_s": 13.7}}, "400 °C": {"log10_of_the_rate_per_s": {"ωB97M-V": -0.5, "PBE0-D3(BJ)": 0.0, "r²SCAN-D4": 0.9, "ωB97M(2)": -0.7}, "spread_across_methods_in_powers_of_ten": 1.7, "in_ωB97M-V": {"set_by": "the saddle", "ΔH_kJ_per_mol": 184, "log10_of_the_prefactor_of_exp(−ΔH/RT)_per_s": 13.7}}}, "species": [{"species": "MoO(OtBu)4", "name": "tetrakis(tert-butoxo)oxomolybdenum", "formula": "C16H36MoO5", "spin": "singlet", "starts_relaxed": {"by the learned potential": 56, "by DFT, until clearly higher": 3}, "in_PBE0-D3(BJ)": {"bonds_to_the_centre": [{"ligand": "O", "count": 1, "distances_Å": {"Mo–O": 1.665}, "bond_order": 1.86, "relaxed_force_constant_N_per_m": 843, "ligand's_intrinsic_charge_e": -0.52}, {"ligand": "OtBu", "count": 4, "distances_Å": {"Mo–O": 1.888}, "bond_order": 0.83, "relaxed_force_constant_N_per_m": 299, "ligand's_intrinsic_charge_e": -0.34}], "angles_degrees": {"O–Mo–O": [86, 104, 105, 149, 151]}, "centre's_charge_e": {"intrinsic": 1.88, "Bader": 2.85}, "dipole_moment_D": 0.42, "highest_filled_level_eV": -7.3, "orbital_gap_eV": 4.7, "zero_point_energy_kJ_per_mol": 1330.8, "entropy_at_298_K_J_per_mol_K": 767, "strongest_harmonic_infrared_bands_[cm⁻¹,km/mol]": [[573, 379], [801, 161], [976, 1482], [1204, 665], [3136, 325]], "atoms_Å": "Mo 0.000 0.000 0.000; O -0.924 1.069 -0.881; C -1.603 2.083 2.262; C -1.253 0.691 2.765; C -0.109 0.731 3.766; C -2.477 0.039 3.393; O -0.857 -0.138 1.676; H -1.949 2.707 3.088; H -0.734 2.559 1.809; H -2.395 2.030 1.513; H 0.114 -0.278 4.118; H -0.378 1.348 4.625; H 0.785 1.143 3.301; H -3.293 -0.026 2.671; H -2.238 -0.968 3.738; H -2.820 0.624 4.248; C 0.459 -0.763 -3.352; C 1.612 -1.107 -2.423; C 2.914 -0.545 -2.975; C 1.734 -2.609 -2.218; O 1.410 -0.504 -1.148; H 0.360 0.320 -3.452; H 0.632 -1.186 -4.343; H -0.479 -1.159 -2.965; H 2.849 0.537 -3.093; H 3.744 -0.773 -2.304; H 3.131 -0.984 -3.951; H 1.902 -3.110 -3.173; H 2.574 -2.828 -1.557; H 0.825 -3.003 -1.767; C -3.143 -1.404 -0.411; C -1.988 -2.383 -0.272; C -2.026 -3.401 -1.402; C -2.015 -3.090 1.074; O -0.746 -1.693 -0.379; H -4.095 -1.936 -0.372; H -3.125 -0.669 0.394; H -3.082 -0.874 -1.362; H -1.190 -4.096 -1.320; H -2.954 -3.974 -1.362; H -1.972 -2.905 -2.372; H -1.183 -3.793 1.143; H -2.949 -3.643 1.193; H -1.927 -2.367 1.882; C 1.957 2.771 -0.711; C 2.297 2.024 0.569; C 3.604 1.257 0.437; C 2.374 2.997 1.737; O 1.270 1.088 0.878; H 1.899 2.083 -1.554; H 0.995 3.277 -0.613; H 2.721 3.520 -0.926; H 3.530 0.520 -0.359; H 3.830 0.741 1.371; H 4.423 1.943 0.210; H 1.429 3.527 1.863; H 2.601 2.466 2.663; H 3.160 3.734 1.563"}}, {"species": "MoO(OH)(OtBu)3", "name": "tris(tert-butoxo)(hydroxo)oxomolybdenum", "formula": "C12H28MoO5", "spin": "singlet", "starts_relaxed": {"by the learned potential": 48, "by DFT, until clearly higher": 3}, "in_PBE0-D3(BJ)": {"bonds_to_the_centre": [{"ligand": "O", "count": 1, "distances_Å": {"Mo–O": 1.666}, "bond_order": 1.84, "relaxed_force_constant_N_per_m": 837, "ligand's_intrinsic_charge_e": -0.52}, {"ligand": "OH", "count": 1, "distances_Å": {"Mo–O": 1.936}, "bond_order": 0.77, "relaxed_force_constant_N_per_m": 301, "ligand's_intrinsic_charge_e": -0.43}, {"ligand": "OtBu", "count": 2, "distances_Å": {"Mo–O": 1.861}, "bond_order": 0.91, "relaxed_force_constant_N_per_m": 366, "ligand's_intrinsic_charge_e": -0.29}, {"ligand": "OtBu", "count": 1, "distances_Å": {"Mo–O": 1.909}, "bond_order": 0.78, "relaxed_force_constant_N_per_m": 267, "ligand's_intrinsic_charge_e": -0.38}], "angles_degrees": {"O–Mo–O": [79, 81, 92, 93, 99, 101, 108, 115, 137, 156]}, "centre's_charge_e": {"intrinsic": 1.87, "Bader": 2.82}, "dipole_moment_D": 2.63, "highest_filled_level_eV": -7.52, "orbital_gap_eV": 5.17, "zero_point_energy_kJ_per_mol": 1039.2, "entropy_at_298_K_J_per_mol_K": 674, "strongest_harmonic_infrared_bands_[cm⁻¹,km/mol]": [[966, 350], [986, 412], [1026, 437], [1204, 491], [3137, 181]], "atoms_Å": "Mo 0.000 0.000 0.000; O 1.452 -0.287 0.765; O -0.222 1.798 -0.683; H 0.174 1.822 -1.559; C -2.110 -3.234 -1.284; C -2.250 -1.939 -0.503; C -2.779 -0.826 -1.397; C -3.137 -2.125 0.718; O -0.952 -1.599 -0.017; H -3.088 -3.583 -1.621; H -1.478 -3.084 -2.161; H -1.661 -4.006 -0.659; H -2.871 0.110 -0.841; H -3.769 -1.083 -1.778; H -2.114 -0.667 -2.247; H -3.179 -1.202 1.297; H -2.740 -2.915 1.356; H -4.150 -2.395 0.415; C -2.114 1.238 3.392; C -1.594 1.802 2.077; C -2.732 2.371 1.243; C -0.517 2.847 2.327; O -1.012 0.713 1.383; H -1.297 0.800 3.965; H -2.573 2.030 3.986; H -2.862 0.466 3.208; H -3.498 1.611 1.078; H -3.195 3.212 1.762; H -2.355 2.713 0.280; H -0.927 3.679 2.903; H 0.308 2.408 2.891; H -0.133 3.224 1.380; C 2.927 -0.152 -2.226; C 1.651 -0.958 -2.411; C 1.796 -2.341 -1.794; C 1.291 -1.072 -3.884; O 0.578 -0.234 -1.804; H 3.147 -0.027 -1.165; H 3.771 -0.661 -2.696; H 2.823 0.834 -2.682; H 2.583 -2.896 -2.308; H 0.866 -2.903 -1.881; H 2.061 -2.273 -0.739; H 2.077 -1.595 -4.433; H 1.161 -0.081 -4.320; H 0.359 -1.627 -4.004"}}, {"species": "Me2C=CH2", "name": "isobutene", "formula": "C4H8", "smiles": "C=C(C)C", "spin": "singlet"}], "run_times": ["search over shapes, conformers and spins, with the learned potential OrbMol-v2, 3 runs (12 to 58 atoms): 18 to 1,248 s each on 4 vCPUs (AMD EPYC, Intel Xeon).", "PBE0-D3(BJ) relaxations and vibrations, in the DFT code (58 atoms): 1,156 s on 32 vCPUs (AMD EPYC).", "single points in four functionals, with PBE0's charges and bond orders, in the DFT code, 2 runs (58 atoms): 474 to 501 s each on 32 vCPUs (AMD EPYC).", "PBE0-D3(BJ) relaxations and vibrations, in the DFT code (46 atoms): 1,274 s on 16 vCPUs (AMD EPYC).", "single points in four functionals, with PBE0's charges and bond orders, in the DFT code (46 atoms): 605 s on 16 vCPUs (AMD EPYC).", "PBE0-D3(BJ) relaxations and vibrations, in the DFT code (12 atoms): 16 s on 4 vCPUs (AMD EPYC).", "single points in four functionals, with PBE0's charges and bond orders, in the DFT code (12 atoms): 53 s on 4 vCPUs (AMD EPYC).", "PBE0 single points without and with spin–orbit coupling, in the DFT code, 3 runs (46 to 58 atoms): 64 to 89 s each on 16 vCPUs (AMD EPYC, Intel Xeon).", "PBE0 single points without and with spin–orbit coupling, in the DFT code (12 atoms): 4 s on 4 vCPUs (AMD EPYC).", "search for the saddle point, with the learned potential OrbMol-v2 (58 atoms): 5,778 s on 4 vCPUs (AMD EPYC).", "PBE0-D3(BJ) saddle search and vibrations, in the DFT code (58 atoms): 799 s on 32 vCPUs (AMD EPYC)."]}